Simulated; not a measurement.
{"formula": "NaY2PaS6", "space_group": "R3", "property": "refractive index and optical absorption", "method": {"name": "r²SCAN+rVV10 by independent particles, moved to HSE06's gap, without excitons, local fields, phonons or spin–orbit coupling", "program": "dft", "known_error": "In our tests on 54 crystals with direct gaps over 1.2 eV, it missed the refractive index measured below the gap by 3% on average, while Abbe numbers were about a quarter too high, and absorption near the edge was often only half the measured."}, "notes": ["If p, d or f levels of Pa form a band edge, spin–orbit coupling mixes them, which can brighten a weak or forbidden transition, though not one that parity forbids. r²SCAN+rVV10 misplaces the f levels of Pa, so the transitions from or to them are unreliable.", "The onsets share the error of HSE06's gap. In our three tests on gaps that end in an empty f level, HSE06 without spin–orbit coupling lay 0 to 1.1 eV above the measured optical gap.", "Coordinates of k are in the reciprocal axes of the conventional cell.", "The remaining notes are on the crystal's structure and ground state.", "Few compounds of Pa have been made, so a missing competing phase is likelier than usual.", "The gap in r²SCAN+rVV10 is typically 20 to 30% too narrow, by our tests.", "With spin–orbit coupling a gap in r²SCAN+rVV10 is usually too narrow, so it needn't be nearer the real one than the gap without."], "caution": "Some of these results are doubtful; see the notes after them.", "values": {"refractive_index_at_long_wavelengths": 2.32, "electronic_permittivity": 5.41, "refractive_index_at_589_nm": 2.46, "refractive_index_at_589_nm_by_polarisation": {"across c": 2.46, "along c": 2.45}, "birefringence_at_long_wavelengths": 0.012, "birefringence_at_589_nm": 0.013, "abbe_number": 12, "onset_of_direct_absorption_at_1_per_μm_eV": 3.38, "onset_above_band_gap_eV": 0.03, "onset_of_direct_absorption_at_10_per_μm_eV": 3.65, "direct_absorption_at_589_nm_per_μm": 0, "efficiency_of_an_ideal_solar_cell_0.5_μm_thick_by_direct_absorption_percent": 1.8}, "structure": {"cell": {"a": 6.895, "c": 18.491}, "sites": [["Na", "3a", 0, 0, 0], ["Y", "3a", 0, 0, 0.2041], ["Y", "3a", 0, 0, 0.7141], ["Pa", "3a", 0, 0, 0.5161], ["S", "9b", 0.0118, 0.3595, 0.778], ["S", "9b", 0.0548, 0.6911, 0.276]], "relaxed_in": "r²SCAN+rVV10", "starting_structure": "a calculated one from the Alexandria database"}, "ground_state": {"method": "r²SCAN+rVV10", "program": "dft", "energy_above_hull_meV_per_atom": 50, "magnetic_order": "none"}, "notes_on_the_results": {"notes": ["Every transition is moved up by 1.00 eV, which makes the least direct gap 3.36 eV, as in HSE06. That is also its band gap, to within 0.02 eV.", "The transition across r²SCAN+rVV10's least direct gap, at the zone-boundary point k = (0.5, 0, 0.5), is forbidden or nearly so: its Kane energy 2|p|²/m is under 0.01 eV. The first transition at that point whose mean Kane energy is 1 eV or more lies 2.35 eV higher.", "The polarisations' onsets lie close together: their spread, from where one reaches 1 per μm to where all do, is 0.02 eV.", "Up to 10 eV, the mean ε₂, smoothed by 0.1 eV, has peaks of 6.1 at 4.1 eV, 6.8 at 6.1 eV and 5.7 at 8.0 eV.", "Spin–orbit coupling, which is left out, narrows the least direct gap by 0.12 eV, and may move the onsets by as much."]}, "run_times": {"this_property": ["HSE06 single point with band energies (10 atoms, 50 k-points, bands at 4 k-points): 60 s on 16 vCPUs (Intel Xeon).", "r²SCAN+rVV10 single point with independent-particle optics (10 atoms, 4×4×4 k-mesh, 109 bands, k·p interpolation between the k-points): 66 s on 4 vCPUs (Intel Xeon).", "r²SCAN+rVV10 single point with independent-particle optics (10 atoms, 4×4×4 k-mesh, 1 k-point for the optics, 40 empty bands): 31 s on 4 vCPUs (Intel Xeon).", "Together these used 22 vCPU-minutes."]}}